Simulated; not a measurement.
{"formula": "Rb2TiSb2Se6", "space_group": "C2/m", "property": "refractive index and optical absorption", "method": {"name": "r²SCAN+rVV10 by independent particles, moved to HSE06's gap, without excitons, local fields, phonons or spin–orbit coupling", "program": "dft", "known_error": "In our tests on 54 crystals with direct gaps over 1.2 eV, it missed the refractive index measured below the gap by 3% on average, while Abbe numbers were about a quarter too high, and absorption near the edge was often only half the measured."}, "notes": ["If p, d or f levels of Sb form a band edge, spin–orbit coupling mixes them, which can shrink the spread between polarisations.", "The onsets share the error of HSE06's gap. In our tests on 150 semiconductors to which it gave 1 to 4 eV, HSE06 missed the measured gap by 0.3 eV on average, and was up to about 1 eV too narrow in ionic ones.", "Coordinates of k are in the reciprocal axes of the conventional cell.", "The remaining notes are on the crystal's structure and ground state.", "Without spin–orbit coupling, a narrow gap in r²SCAN+rVV10 of a compound of Sb, Te, Hg or Tl can be too wide as well as too narrow."], "caution": "Some of these results are doubtful; see the notes after them.", "values": {"refractive_index_at_long_wavelengths": 3.57, "electronic_permittivity": 13.2, "refractive_index_at_589_nm": 2.01, "refractive_index_at_589_nm_by_polarisation": {"along a": 1.58, "along b": 1.59, "perpendicular to the ab plane": 2.86}, "birefringence_at_long_wavelengths": 1.48, "birefringence_at_589_nm": 1.286, "abbe_number": null, "onset_of_direct_absorption_at_1_per_μm_eV": 1.07, "onset_above_band_gap_eV": 0.04, "onset_of_direct_absorption_at_10_per_μm_eV": 1.11, "direct_absorption_at_589_nm_per_μm": 17, "efficiency_of_an_ideal_solar_cell_0.5_μm_thick_by_direct_absorption_percent": 30.4}, "structure": {"cell": {"a": 6.961, "b": 11.971, "c": 8.366, "beta": 107.38}, "sites": [["Rb", "4g", 0, 0.1741, 0], ["Ti", "2c", 0, 0, 0.5], ["Sb", "4h", 0, 0.3314, 0.5], ["Se", "4i", 0.2389, 0, 0.3143], ["Se", "8j", 0.2225, 0.1522, 0.6886]], "relaxed_in": "r²SCAN+rVV10", "starting_structure": "a calculated one from the Alexandria database"}, "ground_state": {"method": "r²SCAN+rVV10", "program": "dft", "energy_above_hull_meV_per_atom": 20, "magnetic_order": "none"}, "notes_on_the_results": {"notes": ["Every transition is moved up by 0.40 eV, which makes the least direct gap 1.07 eV, as in HSE06. The band gap in HSE06 is 1.03 eV, and without phonons nothing is absorbed between the two.", "The transition across r²SCAN+rVV10's least direct gap, at the zone-boundary point k = (0.5, 0.5, 0), is allowed: its Kane energy 2|p|²/m is 2.03 eV, as a mean over polarisations.", "Some polarisation reaches 1 per μm at 1.07 eV, and at 2.35 eV all of them do, a spread of 1.28 eV. The first polarisation lies along b and the last perpendicular to the ab plane, 90° apart.", "Up to 8 eV, the mean ε₂, smoothed by 0.1 eV, has peaks of 20 at 1.4 eV, 6.7 at 3.1 eV, 14 at 4.1 eV and 12 at 5.2 eV.", "Light of 589 nm lies above the direct gap, so the index there is the real part of a complex one, which we haven't tested and which can change fast with the wavelength. The mean index rises by 0.9256 from 656 to 486 nm, for an Abbe number of 1.1, which doesn't count, since the crystal absorbs at or near those wavelengths.", "The mean indices, the absorption, its onsets and the efficiency are from n and k averaged over the three principal polarisations, whose permittivities are the eigenvalues of the complex tensor. The electronic permittivity is the mean of those eigenvalues in the static limit, and so needn't be the mean index squared. At 589 nm the three polarisations have indices of 1.58, 1.59 and 2.86, and coefficients 4πk/λ of 27, 23 and 0.15 per μm. The onsets that are given for single polarisations are for linear ones, which needn't be these. Where the polarisations differ much, a real film or powder can be far from their mean, depending on its grains' size and orientation.", "Sunlight (AM1.5G) offers 46.7 mA/cm² above the band gap of 1.03 eV, of which a film 500 nm thick on a mirror, with no reflection at its front, absorbs 44.9. With only the radiative loss of a perfect absorber with that gap, a film's efficiency would be 30.4%."]}, "run_times": {"this_property": ["HSE06 single point with band energies (11 atoms, 48 k-points, bands at 6 k-points): 47 s on 16 vCPUs (Intel Xeon).", "HSE06 single point (11 atoms, 48 k-points): 27 s on 16 vCPUs (Intel Xeon).", "r²SCAN+rVV10 single point with independent-particle optics (11 atoms, 100 k-points, 142 bands, k·p interpolation between the k-points): 71 s on 4 vCPUs (AMD EPYC).", "r²SCAN+rVV10 single point with independent-particle optics (11 atoms, 100 k-points, 1 k-point for the optics, 23 empty bands): 22 s on 16 vCPUs (Intel Xeon).", "Together these used 30 vCPU-minutes."]}}